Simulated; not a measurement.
{"formula": "Ba4Ga4Al", "space_group": "P4_2/n", "property": "plasma frequency and Fermi velocity", "method": {"name": "r²SCAN", "program": "The DFT code and BoltzTraP2 26.3.1", "known_error": "In our tests on 28 metals, its plasma frequencies missed the measured ones by 13% in the median and were mostly too high, most of all in the magnets Fe and FeSn, at 1.7 and 2.6 times the measured."}, "notes": ["BoltzTraP2 interpolated the bands from 195 irreducible k-points. The sums over the Fermi surface are at 300 K, without spin–orbit coupling. The plasma frequency is Drude's, unscreened. All electrons are taken to have one mean free path λ, which isn't calculated. Correlations that make electrons heavier are left out.", "These are the figures of the magnetic order that is given, and can change much with that order."], "caution": "Some of these results are doubtful; see the notes after them.", "structure": {"origin_choice": 2, "cell": {"a": 10.223, "c": 5.874}, "sites": [["Ba", "8g", 0.0545, 0.6542, 0.635], ["Ga", "8g", 0.1097, 0.2905, 0.8835], ["Al", "2a", 0.25, 0.25, 0.25]], "relaxed_in": "r²SCAN", "starting_structure": "a calculated one from the Alexandria database"}, "values": {"plasma_frequency_eV": 1.3, "rms_fermi_velocity_1e5_m_per_s": 2.72, "resistivity_times_mean_free_path_1e-16_ohm_m2": 83.1, "lowest_plasma_frequency_eV": 0.52, "highest_plasma_frequency_eV": 2.13, "resistivity_times_mean_free_path_along_best_axis_1e-16_ohm_m2": 32.1, "resistivity_times_mean_free_path_along_worst_axis_1e-16_ohm_m2": 405}, "ground_state": {"method": "r²SCAN", "program": "dft", "energy_above_hull_meV_per_atom": 103, "magnetic_order": "antiferromagnetic"}, "notes_on_the_results": {"notes": ["The plasma frequency is 0.52 eV in the ab plane and 2.13 along c, with a root mean square of 1.30. On their own k-mesh, these sums have 0.30 states per eV and atom at the Fermi level.", "The resistivity times λ is 405 × 10⁻¹⁶ Ω m² in the ab plane and 32.1 along c, with a harmonic mean of 83.1.", "Its free electrons move almost only along one direction. Such a metal often opens a gap by a Peierls distortion, which needs a larger cell or less symmetry than the relaxation allows.", "The remaining notes are on the crystal's structure and ground state.", "Each spin is spread over several atoms or lies between them. The spin density's absolute value adds up to 1.24 μB per formula unit, and the moments within atomic spheres, without their signs, to 0.18. The state that counts as parallel spins has a net moment of 1.23 μB per formula unit. DFT often gives a metal weak moments that the real one lacks, so this one's may not be real."]}, "run_times": {"this_property": ["r²SCAN single point with band energies, 7 runs (36 atoms, 80 k-points, spin-polarised): from 3.0 min (bands at 36 k-points) to 38 min (bands at 320 k-points) on 16 vCPUs (Intel Xeon), summing to 1.9 h.", "BoltzTraP2, band interpolation and Boltzmann transport, 4 runs (36 atoms, 32 bands): from 4 s (36 irreducible k-points) to 6 s (15 irreducible k-points) on 16 vCPUs (AMD EPYC), summing to 20 s.", "Together these used 30 vCPU-hours."]}}